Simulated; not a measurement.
{"formula": "Na2RuO3", "space_group": "C2/c", "property": "surface energy and band edges", "of": {"face": "(0 1 0)", "termination": "half a plane of Na2Ru2, with 2 O at 0.18 Å beneath it as cut"}, "method": {"name": "r²SCAN on a slab", "program": "dft", "known_error": "Magnets with a gap are untested, and on ten faces of other crystals ionisation energies were on average 0.8 eV too low in r²SCAN and 0.4 eV off in HSE06, and up to 1.7 and 1.1 too low."}, "notes": ["The band edges are the crystal's own, and leave out the face's states in the gap.", "The moments are sizes, for each element's outermost atoms, however deep those lie. Each is within a sphere whose radius is about 0.4 of its atom's shortest bond, so a change in that bond at the face changes the value by that alone.", "The cut leaves half of one plane on each side, and a face that ends in a whole plane can have very different values.", "The cut breaks 24.5 Na–O (2.23 to 2.49 Å) and 7.0 Ru–O (1.97 to 2.09 Å) bonds per nm², for the two new faces together.", "The slab's atoms weren't shaken in DFT, so any distortion that orders the orbitals at the face may have been missed. In our tests with a U on six faces whose ions have a choice of orbitals, shaking lowered two surface energies, by 12 and 23%.", "The slab is bare and stoichiometric. A learned potential (PET-OMat) chose its cut and starting positions, from which r²SCAN relaxed it, with its middle held. A reconstruction may have been missed.", "The remaining notes are on the crystal's structure and ground state.", "r²SCAN can choose the wrong magnetic order, or give one to a crystal that really has none."], "caution": "Some of these results are doubtful; see the notes after them.", "values": {"surface_energy_J_per_m2": 1.31, "ionisation_energy_eV": 3.47, "electron_affinity_eV": 2.78, "gap_at_face_eV": 0.25, "filled_surface_states_above_valence_top_eV": 0.25, "empty_surface_states_below_conduction_bottom_eV": 0.18, "tensile_surface_stress_averaged_over_directions_N_per_m": 0.1, "outer_atoms_move_out_from_slab_middle_A": {"Ru": -0.34, "Na": 0.06}, "moment_within_spheres_of_topmost_atoms_μB": {"Ru": 0.5}, "their_moment_within_spheres_in_the_crystal_μB": {"Ru": 1.12}}, "structure": {"cell": {"a": 5.424, "b": 9.311, "c": 10.711, "beta": 99.79}, "sites": [["Na", "4c", 0.25, 0.25, 0], ["Na", "4e", 0, 0.5854, 0.25], ["Na", "8f", 0.2386, 0.4201, 0.5012], ["Ru", "4e", 0, 0.2525, 0.25], ["Ru", "4e", 0, 0.9173, 0.25], ["O", "8f", 0.0979, 0.0852, 0.1473], ["O", "8f", 0.1438, 0.4004, 0.146], ["O", "8f", 0.1446, 0.2295, 0.6466]], "relaxed_in": "r²SCAN", "starting_structure": "a measured one from the Crystallography Open Database", "slab": {"atoms": 240, "thickness_A": 23.3, "surface_cell": {"a": 10.71, "b": 10.85, "gamma": 80.2}}}, "ground_state": {"method": "r²SCAN", "program": "dft", "energy_above_hull_meV_per_atom": 0, "magnetic_order": "antiferromagnetic"}, "notes_on_the_results": {"notes": ["Those differ slightly, which adds to the error of any difference between the runs, and can by itself fail a check.", "The slab was started in the crystal's magnetic order, and no other was tried, but the spins of some Ru atoms near a face turned over.", "HSE06 wasn't run on this slab, and so gives no band edges, but it gives the crystal a gap of 2.14 eV.", "Another cut of this face gives 1.19 J/m².", "The remaining notes are on the crystal's structure and ground state.", "In its magnetic order, a distortion strains the crystal by up to 0.8% and shifts atoms by up to 0.05 Å, which is averaged out in the structure that is given.", "Without a U, the gap in r²SCAN of a compound with moments on an open d shell can be several times too narrow.", "The ground state leaves out spin–orbit coupling, which is strong on Ru, and can change or remove the moments, and with them the order and any gap."]}, "run_times": {"this_property": ["The learned potential PET-OMat, first guess at the structure, which DFT may not use (48 atoms): 12 s on 4 vCPUs (Intel Xeon).", "The learned potential PET-OMat, screening and relaxations of candidate slabs, 6 runs: from 7 s (at most 96 atoms) to 8.2 min (at most 200 atoms, 8 faces) on 16 vCPUs, summing to 18 min.", "r²SCAN relaxation in a fixed cell, 7 runs (spin-polarised, cell with vacuum): from 4.4 min (48 atoms, 28 k-points, 3 steps) to 15 min (144 atoms, 6 k-points, 20 steps) on 16 vCPUs, summing to 72 min.", "r²SCAN relaxation in a fixed cell (240 atoms, 9 k-points, spin-polarised, cell with vacuum, 7 steps): 14 min on 32 vCPUs (AMD EPYC).", "r²SCAN single point, 11 runs (spin-polarised): from 64 s (48 atoms, 72 k-points) to 24 min (240 atoms, 9 k-points, cell with vacuum) on 16 vCPUs, summing to 81 min.", "r²SCAN single point with band energies, 6 runs (spin-polarised): from 18 s (48 atoms, 16 k-points, bands at 1 k-point) to 55 min (240 atoms, 9 k-points, bands at 14 k-points, cell with vacuum) on 16 vCPUs, summing to 1.7 h.", "r²SCAN relaxation in a fixed cell, 3 runs (spin-polarised, cell with vacuum): from 12 min (48 atoms, 15 k-points, 6 steps) to 7.0 h (144 atoms, 9 k-points, 9 steps) on 16 vCPUs (AMD EPYC), summing to 9.7 h.", "r²SCAN single point, 2 runs (48 atoms, spin-polarised, cell with vacuum): 2.6 min (12 k-points) and 19 min (66 k-points) on 16 vCPUs (AMD EPYC).", "r²SCAN single point (96 atoms, 66 k-points, spin-polarised, cell with vacuum): 83 min on 32 vCPUs (AMD EPYC).", "HSE06 single point with band energies (48 atoms, 16 k-points, bands at 2 k-points, spin-polarised): 1.8 min on 32 vCPUs (AMD EPYC).", "HSE06 single point (48 atoms, 12 k-points, spin-polarised, cell with vacuum): 83 min on 16 vCPUs (AMD EPYC).", "Together these used 308 vCPU-hours.", "These runs were for 5 cuts of its faces together."]}}